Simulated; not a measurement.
{"formula": "Mg2Mn3O8", "space_group": "R-3m", "property": "magnetocrystalline anisotropy and orbital moments", "method": {"name": "r²SCAN with spin–orbit coupling, in the projected form, by second variation, without the spins' canting", "program": "dft", "known_error": "On insulators with first-row d³ or high-spin d⁵ ions in our tests, it missed the measured anisotropy by up to 0.35 meV per magnetic atom. On eight of those in the DFT code, second variation missed by up to 0.13 meV, which was half of that crystal's measured value, and gave the wrong sign for one with a tiny anisotropy. r²SCAN has no unique form for spins that can tilt. On 60 random magnets with small cells, in the DFT code but with older PAW data and coarser k-meshes, the spin–orbit part in its multicollinear form, which we trust less, differed from the projected form's by a median of 21%, and had the other sign for 6."}, "notes": ["The anisotropy is for 0 K, and includes the dipolar energy. We haven't tested the orbital moments against measurements.", "An element's sites are numbered as they come in the structure.", "The remaining notes are on the crystal's structure and ground state.", "In our tests on oxides, the gap in r²SCAN with a U missed measured ones by 0.5 eV on average, and was about as often too wide as too narrow.", "r²SCAN+U can choose the wrong magnetic order, or give one to a crystal that really has none."], "caution": "Some of these results are doubtful; see the notes after them.", "values": {"anisotropy_constant_MJ_per_m3": 0.12, "anisotropy_energy_meV_per_magnetic_atom": 0.033, "easy_axis": "c", "direction_is_clear_of_the_known_error": false, "spin_magnetisation_T": 0.79, "orbital_moments_μB": {"spins along c": {"Mn": -0.013, "O1": 0.003, "O2": 0.002}, "spins along a": {"Mn": -0.013, "O1": 0.003, "O2": 0.002}}}, "structure": {"cell": {"a": 5.651, "c": 14.318}, "sites": [["Mg", "6c", 0, 0, 0.3511], ["Mn", "9d", 0.5, 0, 0.5], ["O", "6c", 0, 0, 0.0986], ["O", "18h", 0.1539, 0.8461, 0.2412]], "relaxed_in": "r²SCAN+U (U = 1.7 eV on Mn)", "starting_structure": "a guess, made by putting other elements into another crystal's structure, and relaxing or resizing it with learned potentials"}, "ground_state": {"method": "r²SCAN+U", "program": "dft", "energy_above_hull_meV_per_atom": 0, "magnetic_order": "ferromagnetic"}, "notes_on_the_results": {"notes": ["Spin–orbit coupling is added to the collinear state by second variation. In r²SCAN the spin moments within atomic spheres are Mn 2.54, O2 0.04 μB. This calculation leaves out the U, so its moments and gap differ from the ground state's. Without spin–orbit coupling, and on a rough k-mesh, the gap is about 2.0 eV.", "The easy axis comes out as c. Spins at right angles to it, along a, cost 0.0335 meV per magnetic atom more, so K = 0.122 MJ/m³. K is less than semilocal functionals usually miss by in an insulator, so which direction is easier isn't settled.", "In meV per magnetic atom, the energy along a less that along c is made of +0.085 from spin–orbit coupling in second variation and −0.052 from the dipolar fields between the atoms (without a sample's shape). Half the change in each element's spin–orbit energy is Mg +0.000, Mn +0.082, O +0.004. That splits what two elements cause together equally between them, and would add up to the first part if second order were exact.", "Orbital moments are means over a site's atoms, projected on orthogonalised (Löwdin) atomic orbitals, in second variation, and positive where parallel to the atom's spin.", "The anisotropy field 2|K|/M would be 0.386 T and the hardness 0.49, but no field, magnetic hardness or energy product is given as a value, since K's sign isn't settled.", "The dipolar part is summed over the spin density of the run without spin–orbit coupling. It leaves out each atom's field on itself, taking an atom to be all the points that lie nearest to it. With touching spheres as the atoms, it would be −0.048 meV per magnetic atom, in place of −0.052.", "In its projected form, r²SCAN sees the spin density only along the direction that is being tested, so a tilt of the spins away from that direction has no exchange field. Symmetry lets the spins cant when they lie along some of these directions. The projected form leaves out the energy of that canting, which can exceed the whole anisotropy, and reverse its sign. Second variation in the multicollinear form, which includes canting but can also give an ion a false anisotropy, above all one of spin ½, would make the whole energy along a less that along c +0.0358 meV per magnetic atom, in place of +0.0335.", "The finest k-mesh has 512 points, with a smearing of 0.05 eV. The directions are compared by their free energies at that smearing. The PAW data and the cutoff, of 594 eV, are the defaults of the DFT code."]}, "run_times": {"this_property": ["r²SCAN single point (13 atoms, 4×4×4 k-mesh, spin-polarised): 10 s on 4 vCPUs (Intel Xeon).", "NumPy and SciPy, dipolar sum over the spin density: 8 s on 4 vCPUs (Intel Xeon).", "r²SCAN single point with force-theorem magnetic anisotropy, continued from the converged state, 2 runs (13 atoms, 4×4×4 k-mesh, 8×8×8 k-mesh for the non-self-consistent bands, spin-polarised): 70 to 94 s each on 4 vCPUs (Intel Xeon).", "Together these used 12 vCPU-minutes."]}}